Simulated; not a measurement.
{"formula": "Tl2GaCl3", "space_group": "Immm", "property": "orbital make-up of the electronic states", "method": {"name": "r²SCAN+rVV10, with Löwdin's projections of the states", "program": "our DFT code", "known_error": "In our tests on 61 crystals, our DFT code and VASP agreed within 0.05 eV on a centre and 1 point on a share nine times in ten, but another choice of orbitals often changes a share by 10 to 60% of itself, and typically moves a centre by 0.1 eV, or by 0.3 for an early metal's d and 0.7 for a metal's p."}, "notes": ["Our DFT code projects the states on free atoms' orbitals, made orthogonal by Löwdin's method, and our own script averages over energy, so counts and shares are approximate.", "A shell's centre is the mean energy of the middle 80% of its filled states, over all its element's atoms, and its marks are the means around their 10% and 90% points. Its count includes its share of the bonds, so a formally empty shell has one too.", "Energies are from the valence-band top, and states are counted down to −17 eV. A shell may have gaps between its marks, so its centre is a mean and needn't be a level. Weight in a distant band can pull a mark far out, and the centre too.", "The shares of the highest filled and the lowest empty state are means over any states that are degenerate with them. Those within 0.3 eV can differ, since a flatter band nearby can outweigh that state.", "The rest of the states lies in shells that aren't named, such as most elements' outer s, or in no orbital, as between the atoms.", "These states are calculated without spin–orbit coupling, which would split Tl 6p.", "The remaining notes are on the crystal's structure and ground state.", "Without spin–orbit coupling, the gap in r²SCAN+rVV10 of a halide of Tl or Pb is typically about 10% too narrow.", "With spin–orbit coupling a gap in r²SCAN+rVV10 is usually too narrow, so it needn't be nearer the real one than the gap without."], "values": {"filled_shells": {"Tl 6s": {"electrons_per_atom": 1.9, "centre_eV": -3.95, "lower_mark_eV": -5.5, "upper_mark_eV": -1.1}, "Tl 6p": {"electrons_per_atom": 0.8, "centre_eV": null, "lower_mark_eV": null, "upper_mark_eV": -1.8}, "Ga 4s": {"electrons_per_atom": 1.9, "centre_eV": -3.04, "lower_mark_eV": -5.1, "upper_mark_eV": -0.4}, "Ga 4p": {"electrons_per_atom": 0.8, "centre_eV": null, "lower_mark_eV": null, "upper_mark_eV": -2.0}, "Cl 3p": {"electrons_per_atom": 5.4, "centre_eV": -2.74, "lower_mark_eV": -4.6, "upper_mark_eV": -1.2}}, "shares_within_0.3_eV_of_the_valence_band_top_percent": {"Cl 3p": 52, "Ga 4s": 31, "Tl 6s": 13, "Tl 6p": 2, "Ga 4p": 1, "the rest": 1}, "shares_within_0.3_eV_of_the_conduction_band_bottom_percent": {"Tl 6p": 57, "Ga 4p": 25, "Cl 3p": 2, "Tl 6s": 1, "the rest": 15}, "shares_of_the_highest_filled_state_percent": {"Cl 3p": 54, "Ga 4s": 29, "Tl 6s": 16, "the rest": 1}, "shares_of_the_lowest_empty_state_percent": {"Tl 6p": 61, "Ga 4p": 24, "the rest": 15}}, "structure": {"cell": {"a": 4.366, "b": 6.257, "c": 13.328}, "sites": [["Tl", "4i", 0, 0, 0.3306], ["Ga", "2a", 0, 0, 0], ["Cl", "2d", 0.5, 0, 0.5], ["Cl", "4j", 0.5, 0, 0.1524]], "relaxed_in": "r²SCAN+rVV10", "starting_structure": "a calculated one from the Alexandria database"}, "ground_state": {"method": "r²SCAN+rVV10", "program": "our DFT code", "energy_above_hull_meV_per_atom": 132, "magnetic_order": "none"}, "notes_on_the_results": {"notes": ["Part of Tl 6p lies far down, among the s bands, which pull its lower mark down to −15.0 eV, and can pull its centre too, which comes out at −5.22 eV, so neither is given as a value.", "Part of Ga 4p lies far down, among the s bands, which pull its lower mark down to −15.0 eV, and can pull its centre too, which comes out at −4.91 eV, so neither is given as a value."]}, "run_times": {"this_property": ["Our DFT code, r²SCAN+rVV10 single point with density of states (6 atoms, 6×6×6 k-mesh, 14×14×14 k-mesh for the density of states): 18 s on 16 vCPUs (Intel Xeon)."]}}